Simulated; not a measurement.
{"formula": "C32H26CuN8O10", "space_group": "P-1", "property": "effective masses", "method": {"name": "r²SCAN+rVV10 without spin–orbit coupling or phonons, as the bare bands' conductivity masses, averaged over each edge's carriers at 300 K", "program": "The DFT code and BoltzTraP2 26.3.1"}, "notes": ["A carrier's mass is the harmonic mean over directions.", "The distance to the next band is the least at one k-point, among the states within 0.1 eV of the edge.", "A density-of-states mass is that of one band with both spins which would hold as many carriers.", "The moments are held in their order, which a real crystal may have lost at 300 K. Another order, even of nearly the same energy, can halve or double a heavy mass.", "Values are capped at 50 mₑ. A heavier mass is only rough, and the interpolation's noise can make it far too light.", "Coordinates of k are in the reciprocal axes of the conventional cell.", "The remaining notes are on the crystal's structure and ground state.", "r²SCAN binds monovalent Cu in oxides too weakly against divalent Cu and the metal, by about 0.1 eV for each Cu atom in our test against measurement. So it makes Cu₂O unstable against CuO and Cu, though the real one is stable.", "Without a U, the gap in r²SCAN+rVV10 of a compound with moments on an open d shell can be several times too narrow.", "r²SCAN+rVV10 can choose the wrong magnetic order, or give one to a crystal that really has none."], "caution": "Some of these results are doubtful; see the notes after them.", "structure": {"cell": {"a": 7.876, "b": 10.017, "c": 11.179, "alpha": 107.95, "beta": 107.53, "gamma": 101.92}, "sites": [["Cu", "1a", 0, 0, 0], ["C", "2i", 0.0258, 0.7416, 0.7874], ["C", "2i", 0.0847, 0.1425, 0.8221], ["C", "2i", 0.1374, 0.6608, 0.4648], ["C", "2i", 0.2192, 0.3068, 0.0304], ["C", "2i", 0.234, 0.3805, 0.9473], ["C", "2i", 0.2926, 0.1848, 0.5598], ["C", "2i", 0.258, 0.8193, 0.5362], ["C", "2i", 0.2936, 0.8664, 0.9593], ["C", "2i", 0.3181, 0.7465, 0.8755], ["C", "2i", 0.3131, 0.0551, 0.5713], ["C", "2i", 0.367, 0.8235, 0.2622], ["C", "2i", 0.421, 0.1714, 0.3049], ["C", "2i", 0.4482, 0.3126, 0.6407], ["C", "2i", 0.3846, 0.692, 0.2721], ["C", "2i", 0.44, 0.891, 0.6318], ["C", "2i", 0.4782, 0.0462, 0.6568], ["O", "2i", -0.0307, 0.6303, 0.3884], ["O", "2i", 0.1786, 0.9172, 0.4998], ["O", "2i", 0.2122, 0.5651, 0.4848], ["O", "2i", 0.2649, 0.087, 0.2184], ["O", "2i", 0.466, 0.3156, 0.3433], ["N", "2i", 0.1106, 0.8619, 0.9035], ["N", "2i", 0.1247, 0.1582, 0.9506], ["N", "2i", 0.1476, 0.6698, 0.7675], ["N", "2i", 0.1484, 0.2743, 0.8163], ["H", "2i", -0.006, 0.9601, 0.2662], ["H", "2i", 0.1114, 0.5658, 0.6921], ["H", "2i", 0.1178, 0.2946, 0.7286], ["H", "2i", 0.1198, 0.2961, 0.282], ["H", "2i", 0.1626, 0.188, 0.4935], ["H", "2i", 0.2715, 0.3484, 0.1403], ["H", "2i", 0.2379, 0.8265, 0.1947], ["H", "2i", 0.2967, 0.4962, 0.9697], ["H", "2i", 0.2647, 0.5907, 0.2121], ["H", "2i", 0.393, 0.9539, 0.0548], ["H", "2i", 0.4399, 0.4172, 0.6348], ["H", "2i", 0.4396, 0.7109, 0.8832], ["H", "2i", 0.3941, 0.6288, 0.579]], "relaxed_in": "r²SCAN+rVV10", "starting_structure": "a measured one from the Crystallography Open Database"}, "values": {"electron_mass_mₑ": "over 50", "electron_masses_by_direction_mₑ": {"at 2° from b": 45, "at 14° from a": "over 50", "normal to the ab plane": "over 50"}, "electron_density_of_states_mass_mₑ": 9.8, "effective_density_of_conduction_states_at_300_K_per_cm3": 7.7e+20, "conduction_bottom_at": "zone-boundary point k = (−0.5, 0.5, 0.5)", "distance_to_the_next_conduction_band_of_its_spin_eV": 0.34, "distance_to_the_conduction_bottom_of_the_other_spin_eV": 0.35, "hole_mass_mₑ": "over 50", "hole_masses_by_direction_mₑ": {"along b": 29, "at 12° from a": "over 50", "normal to the ab plane": "over 50"}, "hole_density_of_states_mass_mₑ": 8.9, "effective_density_of_valence_states_at_300_K_per_cm3": 6.7e+20, "valence_top_at": "Γ", "distance_to_the_next_valence_band_of_its_spin_eV": 0.62, "distance_to_the_valence_top_of_the_other_spin_eV": 0.4}, "ground_state": {"method": "r²SCAN+rVV10", "program": "dft", "energy_above_hull_meV_per_atom": 222, "magnetic_order": "ferromagnetic", "kind_of_order_is_decided_in_this_method": false}, "notes_on_the_results": {"notes": ["Electrons, whose edge lies at the zone-boundary point k = (−0.5, 0.5, 0.5): 44.9 mₑ at 2° from b, 280 at 14° from a and 4200 normal to the ab plane, with a harmonic mean of 120. Their density-of-states mass, that of one band with both spins which would hold as many carriers as all their valleys do, is 9.76 mₑ. At the edge's own wavevector, the next band of its spin lies 0.46 eV higher. Among the states within 0.1 eV of the edge, that vertical distance falls to about 0.34 eV. The other spin's edge lies about 0.35 eV higher.", "Holes, whose edge lies at Γ: 29.0 mₑ along b, 210 at 12° from a and 13000 normal to the ab plane, with a harmonic mean of 77. Their density-of-states mass, that of one band with both spins which would hold as many carriers as all their valleys do, is 8.93 mₑ. At the edge's own wavevector, the next band of its spin lies 0.64 eV lower. Among the states within 0.1 eV of the edge, that vertical distance falls to about 0.62 eV. The other spin's edge lies about 0.40 eV lower.", "HSE06 puts the conduction bottom at zone-boundary point k = (0, 0.5, 0), so the electrons' masses may differ from these.", "The gap of these bands, 2.02 eV, is well under HSE06's, 3.76, but HSE06 can overstate the gaps of such compounds, so either may be the nearer.", "The remaining notes are on the crystal's structure and ground state.", "Its volume ends 5% smaller than in the measured structure from which it began. The calculation leaves out thermal and zero-point expansion.", "The magnetic order is undecided, since the lowest states are too close to rank with confidence. The spins lie 7.9 Å or more apart and hardly couple, so they would be paramagnetic at all but the lowest temperatures."], "on_the_method": {"known_error": "We have no test on magnets or on crystals of molecules or on bands as narrow as its electrons' and holes', whose masses depend strongly on the functional, and whose real carriers often hop as small polarons."}}, "run_times": {"this_property": ["r²SCAN+rVV10 single point with band energies, 4 runs (77 atoms, 72 k-points, spin-polarised): from 2.0 min (bands at 42 k-points) to 9.3 min (bands at 320 k-points) on 16 vCPUs (Intel Xeon), summing to 18 min.", "BoltzTraP2, band interpolation and Boltzmann transport (77 atoms, 7 bands, 42 irreducible k-points): 3 s on 4 vCPUs (AMD EPYC).", "Together these used 4.9 vCPU-hours."]}}